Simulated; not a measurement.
{"formula": "Pt2NiAl", "space_group": "P4/mmm", "property": "optical response and colour of a metal", "method": {"name": "r²SCAN", "program": "dft", "known_error": "In our tests on 21 metals, its reflectance near 633 nm missed the measured one by 4 percentage points in the median, but by 19 to 28 in copper, TiN and AuAl₂, and in an earlier test by 38 in VN."}, "notes": ["The spectrum is that of independent particles, without local fields or spin–orbit coupling. The free electrons' damping isn't calculated, but taken as 0.1 eV. The transitions between bands are smeared by 0.1 eV, and their lifetimes, which would smooth peaks and dips, are left out.", "A reflectance is a flat surface's at normal incidence, and the colour is that of its mirror reflection in daylight. They and ε are means over polarisations. The film is free-standing and has that mean ε, and the sunlight is AM1.5G. The sphere is far smaller than the wavelength, and a value for a range is a mean over photon energy.", "These are the figures of the magnetic order that is given, and can change much with that order. The plasma energy and colour can be far off if the moments are false.", "The lowest plasmon is taken as the first energy at which ε₁ rises through zero with an ε₂ under 2, or under 5 if that zero is sharp. The strongest peak of energy loss can lie far higher. Over 8 eV ε₁ often grazes zero, so the plasmon can be many eV wide, and another zero could have counted. Its energy hasn't been tested against measurement.", "The remaining notes are on the crystal's structure and ground state.", "r²SCAN can give a metal moments that are too large, or that the real one lacks, and can choose the wrong order."], "structure": {"cell": {"a": 3.89, "c": 3.577}, "sites": [["Pt", "2e", 0, 0.5, 0.5], ["Ni", "1a", 0, 0, 0], ["Al", "1c", 0.5, 0.5, 0]], "relaxed_in": "r²SCAN", "starting_structure": "a calculated one from the Alexandria database"}, "values": {"unscreened_plasma_energy_of_free_electrons_eV": 4.39, "least_unscreened_plasma_energy_over_polarisations_eV": 4.16, "polarisation_of_plasmon_and_onset": "along c", "lowest_plasmon_eV": 18.25, "interband_onset_eV": null, "reflectance_percent": {"450 nm": 61, "550 nm": 65, "633 nm": 64, "650 nm": 63}, "permittivity_at_633_nm": {"ε1": -1.2, "ε2": 37}, "interband_ε2": {"0.5 eV": 19, "0.75 eV": 27, "1 eV": 37, "1.25 eV": 43, "1.5 eV": 35, "2 eV": 36, "3 eV": 14, "5 eV": 6.5}, "plasmonic_quality_−ε1/ε2_at_633_nm": 0.03, "colour_CIELAB": {"L*": 84, "a*": -1, "b*": 3, "C*": 3}, "sunlight_absorbed_by_an_opaque_piece_percent": 38, "daylight_through_a_10_nm_film_percent": 14, "width_of_hyperbolic_range_eV": 0.0, "absorption_of_a_small_sphere_in_water_um2_per_um3": {"400 to 700 nm": 12, "700 to 1350 nm": 3.3}, "mean_interband_ε2_from_800_to_2500_nm": 34}, "ground_state": {"method": "r²SCAN", "program": "dft", "energy_above_hull_meV_per_atom": 0, "magnetic_order": "ferromagnetic"}, "notes_on_the_results": {"notes": ["The free electrons' plasma energy is 4.39 eV (4.2 across c and 4.8 along c). The plasmon is given for light polarised along c, where the crystal conducts best. That polarisation's ε₁ first rises through zero at 0.69 eV, but with an ε₂ of 30 that is too damped to count as a plasmon. The lowest zero that is sharp, or has little loss, is the plasmon at 18.25 eV.", "Up to 8 eV, the mean ε₂ of the transitions between bands has a local peak of 44 at 1.2 eV. For light polarised along c, the ε₂ of the transitions between bands is already over 1 at 0.3 eV, the lowest energy that is looked at, so no onset is given. A clear window, in which it stays under 1 just above the plasmon, is looked for only where the plasmon lies under 5 eV.", "At 633 nm, by axis, ε is 0.79 + 37i across c and −5.2 + 37i along c. Depending on the polarisation, it reflects 63% across c and 66% along c, a contrast of 3 points.", "The absorption of a small sphere of it in water has no strong, clear peak between 0.5 and 5 eV, but rises to 70 μm² per μm³ by 5 eV. The sphere's plasmon needs ε₁ near −3.5 and a small ε₂.", "From 7.04 eV to 8 eV, the highest that is looked at, ε₁ is negative for one polarisation and positive for another, and that is the widest of several such stretches. But to count as hyperbolic it has to be larger in size than ε₂ in both, and no such range is 0.05 eV wide. Within that stretch it comes nearest at 7.56 eV, where ε is 0.46 + 5.6i across c and −0.73 + 5.6i along c."]}, "run_times": {"this_property": ["r²SCAN single point with independent-particle optics (4 atoms, 3,888 k-points, 33 empty bands, spin-polarised): 17 min on 4 vCPUs (AMD EPYC)."]}}